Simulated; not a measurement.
{"title": "On bare rutile SnO₂(110), COCl₂ hands one Cl to one Sn atom, while the rest of it bonds to an O atom", "sort": "barrier of a ligand's transfer to an oxide", "process": "A model of a step in thermal atomic layer etching. Materials and reagents are varied systematically, so this pair needn't be a known or workable etch.", "equation": "O* + COCl₂ → O–COCl* + Cl*", "notation": "A star marks what is bound to the surface. Each gas is the one written molecule, though some would condense or form dimers, as those of Al and Ga do strongly.", "surface": "bare rutile SnO₂(110). The reacting atom is one of the top Sn atoms, chosen for its low coordination. It starts with 5 O as neighbours. Only paths that hand the ligand to that atom were searched.", "series": [{"series": "On oxides, COCl₂ hands one Cl to a metal atom, while the rest of it bonds to an O atom", "what_changes": "the surface", "here": "bare rutile SnO₂(110)"}, {"series": "On the (110) face of a rutile dioxide, COCl₂ hands one Cl to a metal atom, while the rest of it bonds to an O atom", "what_changes": "the compound", "here": "SnO₂"}, {"series": "On bare rutile SnO₂(110), a reagent hands one Cl to one Sn atom, while the rest of it bonds to an O atom", "what_changes": "the reagent", "here": "COCl₂"}, {"series": "On bare rutile SnO₂(110), a compound of C hands one Cl to one Sn atom, while the rest of it bonds to an O atom", "what_changes": "the ligands that stay", "here": "COCl₂"}], "method": {"slab": "The slab was cut from the bulk crystal, with 4 trilayers, of which the lowest 2 are held. Its back is bare and relaxed. For this record DFT relaxed all but the 72 held atoms of the slab's 144 (Sn₄₈O₉₆), in a periodic cell of 11.71 by 11.71 Å at 70° (1.29 nm²) that is 27.5 Å high.", "dft": "Plane-wave PAW DFT, with a cutoff of 540 eV (around which the plane waves fade out), the Γ point alone, Gaussian smearing of 0.02 eV and a dipole correction. Each gas is one molecule in a box, at the same cutoff. Structures were converged on r²SCAN+rVV10's own forces, to 0.03 eV/Å unless a doubt says otherwise, by our optimiser, in which a learned potential only chooses the next point. Each energy is then a single point with a search for lower electronic states, magnetic ones included. The values in HSE06-D3(BJ), rev-vdW-DF2 and RPBE are such single points on r²SCAN+rVV10's structures, and not those methods' own minima or saddles. RPBE has no dispersion term, so can put a state that dispersion binds, as it does a large adsorbed molecule, far too high.", "search": "Paths were searched with the potential PET-MAD (PET-MAD-S 1.6, learned from r²SCAN without spin), with D3(BJ) added. From 16 choices of reacting atoms it relaxed 193 poses with the bonds half made, tried to climb from 9 of them to saddles, and drove the bonds from 20 other starts, and found 19 paths, repeats included. The choices were of these sorts: C goes to a bridging O that isn't bonded to that Sn atom; C goes to a bridging O of the same Sn atom. 3 of the lowest paths were then tried in DFT. Each saddle has a negative curvature in DFT, and was followed down on both sides. A lower path, or another reaction altogether, may exist. Any barrier between the gas and the path's start wasn't searched for in DFT. The chosen path began with the reagent's centre already on the anion, so DFT also sought the way there, by drawing that bond apart. The given path starts with the steps that it found.", "zero_point_terms": "They are harmonic, from the vibrations of 13 atoms at and around the reacting bonds, with all the others held.", "warnings": "The optimiser's points go through the program's interface for dynamics, which can warn of a trajectory's energy whenever the search jumps to an unrelated structure. A real change of electronic state at a given structure shows against its single point, and is then listed as a doubt."}, "known_errors": ["This sort of step hasn't been checked against measurements on surfaces.", "A search with twice the effort and another seed led DFT to a highest saddle or a product over 0.1 eV lower in 8 of 28 repeated cases (by up to 1.19 eV), and to another sort of outcome in 3. On bare oxides alone, it found a lower one in 4 of 7. A finer k-mesh changed 14 cases' energies by 0.003 eV on average (0.4% of their mean size), and by at most 0.01.", "Molecules and crystals passed our check of the changes between like cases, against measured or tabulated enthalpies, which include the vibrations that these energies lack. r²SCAN+rVV10's mean errors, with their shares of the enthalpies' mean size, were 0.17 eV (5%) for 19 sublimations of halides, 0.10 eV (9%) for 13 gaseous dimers and adducts, 0.31 eV (33%) for 9 gas reactions that each exchange two to four F for Cl (half of it from InF₃ alone) and 0.33 eV (35%) for 4 reactions that form gaseous acetylacetonates. In the first two groups its values mostly lie above the enthalpies. On r²SCAN+rVV10's structures the four shares were 4, 8, 50 and 52% in HSE06-D3(BJ); 11, 10, 39 and 46% in rev-vdW-DF2; 43, 42, 41 and 53% in RPBE; 4, 5, 35 and 24% in ωB97M-V.", "Energies are electronic ones, extrapolated to no smearing, with no zero-point, thermal or entropy terms and no spin–orbit coupling. They hold for this slab and coverage, and the slab's size wasn't varied for this case.", "Products in which the halogen has also taken the site of one of the surface's O weren't sought, so the series leave out the few that turned up. "], "doubts": ["Binding on this face changes with the number of layers. On the bare slab, split water is bound about 0.1 eV (6%) more weakly than with five or six."], "reacting_bonds": {"site_and_mechanism": "C goes to a bridging O that isn't bonded to that Sn atom", "bonds_to_form": ["Cl147–Sn116", "C145–O139"], "bonds_to_break": ["C145–Cl147"]}, "outcome": "Two saddles were found on the path.", "values": [{"quantity": "barrier", "definition": "The energy of saddle 1 less that of the path's start. It's the path's largest rise from a minimum to a later saddle. Each method takes its own largest such value, among the sound states that it calculated, so in HSE06-D3(BJ) it's from intermediate 1 to saddle 2; and in RPBE it's from the path's start to saddle 2.", "eV": {"r²SCAN+rVV10": 0.16, "HSE06-D3(BJ)": 0.24, "rev-vdW-DF2": 0.18, "RPBE": 0.39}, "agreement": "The slab's 3 methods with dispersion span 0.08 eV, or 50% of r²SCAN+rVV10's value.", "zero_point_term_to_add_eV": {"r²SCAN+rVV10": -0.02}}, {"quantity": "saddle's energy from the gas", "definition": "The energy of saddle 1 less that of the reactants apart. It's negative where the saddle lies below the gas's level. Each method takes its own largest such value, among the sound states that it calculated, so in RPBE it's from the reactants apart to saddle 2.", "eV": {"r²SCAN+rVV10": -0.91, "HSE06-D3(BJ)": -0.82, "rev-vdW-DF2": -0.63, "RPBE": 0.4}, "agreement": "The slab's 3 methods with dispersion agree on the sign, and span 0.28 eV, or 31% of r²SCAN+rVV10's value. RPBE, without dispersion, has the opposite sign to r²SCAN+rVV10.", "zero_point_term_to_add_eV": {"r²SCAN+rVV10": 0.02}}, {"quantity": "reverse barrier", "definition": "The energy of saddle 1 less that of the path's end. It's the largest such rise on the way back from the path's end. Each method takes its own largest such value, among the sound states that it calculated, so in RPBE it's from the path's end to saddle 2.", "eV": {"r²SCAN+rVV10": 2.03, "HSE06-D3(BJ)": 2.16, "rev-vdW-DF2": 1.81, "RPBE": 1.8}, "agreement": "The slab's 3 methods with dispersion span 0.35 eV, or 17% of r²SCAN+rVV10's value.", "zero_point_term_to_add_eV": {"r²SCAN+rVV10": -0.05}}, {"quantity": "adsorption energy", "definition": "The energy of intermediate 1 less that of the reactants apart. It's negative where the gas binds. That state is a chemically bound adduct, with C145–O139 formed. Only places near the reacting sites were searched.", "eV": {"r²SCAN+rVV10": -1.25, "HSE06-D3(BJ)": -1.29, "rev-vdW-DF2": -0.9, "RPBE": 0.22}, "agreement": "The slab's 3 methods with dispersion agree on the sign, and span 0.39 eV, or 31% of r²SCAN+rVV10's value. RPBE, without dispersion, has the opposite sign to r²SCAN+rVV10.", "zero_point_term_to_add_eV": {"r²SCAN+rVV10": 0.05}}, {"quantity": "reaction energy", "definition": "The energy of the path's end less that of the reactants apart. It's negative where the step releases energy. The product is the minimum in which this path ends, and may not be the lowest.", "eV": {"r²SCAN+rVV10": -2.94, "HSE06-D3(BJ)": -2.98, "rev-vdW-DF2": -2.44, "RPBE": -1.4}, "agreement": "The slab's 3 methods with dispersion agree on the sign, and span 0.54 eV, or 18% of r²SCAN+rVV10's value. RPBE, without dispersion, has the same sign as r²SCAN+rVV10.", "zero_point_term_to_add_eV": {"r²SCAN+rVV10": 0.07}}, {"quantity": "reaction energy to the lowest product found", "definition": "The same equation's energy, to the lowest product of a separate search over sites and conformers, which a learned potential proposed and DFT relaxed. No path to that product was calculated. This case's series take this value. Its route or site: C goes to a bridging O that isn't bonded to that Sn atom. In it Sn116 is bonded to O127, O128, O133, O134, O104 and Cl148; O140 is bonded to C145, Sn122 and Sn121; C145 is bonded to O146, O140 and Cl147; Cl148 is bonded to Sn116.", "eV": {"r²SCAN+rVV10": -3.05, "HSE06-D3(BJ)": -3.12, "rev-vdW-DF2": -2.52, "RPBE": -1.52}, "agreement": "The slab's 3 methods with dispersion agree on the sign, and span 0.60 eV, or 20% of r²SCAN+rVV10's value. RPBE, without dispersion, has the same sign as r²SCAN+rVV10."}], "rate_constants": {"about": "log₁₀ of rates in s⁻¹ over one saddle at one site, by harmonic transition-state theory. Each takes its method's energies, and r²SCAN+rVV10's quantum vibrations of the atoms that the zero-point terms cover, with those under 50 cm⁻¹ raised to that. The spread is that of the methods with dispersion. It isn't the whole error, since tunnelling, other paths, anharmonic motion and the other atoms' entropy are left out. None is given where a barrier is too low for the theory, or from a molecule that the method binds by under 3kT. They haven't been checked against measurements, and aren't rates of growth or etching.", "tables": [{"of": "From the path's start over saddle 1. The molecule can desorb instead, so this doesn't rank gases by how readily they react.", "rates": [{"celsius": 150, "log10_per_second": {"r²SCAN+rVV10": 10.2, "HSE06-D3(BJ)": 9.6, "rev-vdW-DF2": 9.9, "RPBE": null}, "spread_in_decades": 0.6}, {"celsius": 250, "log10_per_second": {"r²SCAN+rVV10": 10.5, "HSE06-D3(BJ)": 10.0, "rev-vdW-DF2": 10.3, "RPBE": null}, "spread_in_decades": 0.5}, {"celsius": 350, "log10_per_second": {"r²SCAN+rVV10": 10.7, "HSE06-D3(BJ)": 10.3, "rev-vdW-DF2": 10.6, "RPBE": null}, "spread_in_decades": 0.4}]}, {"of": "Backwards from the path's end over saddle 1.", "rates": [{"celsius": 150, "log10_per_second": {"r²SCAN+rVV10": -11.0, "HSE06-D3(BJ)": -12.6, "rev-vdW-DF2": -8.4, "RPBE": -8.1}, "spread_in_decades": 4.2}, {"celsius": 250, "log10_per_second": {"r²SCAN+rVV10": -6.5, "HSE06-D3(BJ)": -7.7, "rev-vdW-DF2": -4.4, "RPBE": -4.1}, "spread_in_decades": 3.3}, {"celsius": 350, "log10_per_second": {"r²SCAN+rVV10": -3.4, "HSE06-D3(BJ)": -4.4, "rev-vdW-DF2": -1.6, "RPBE": -1.4}, "spread_in_decades": 2.8}]}]}, "states": {"about": "All of these are r²SCAN+rVV10's, unless a key names another method. An atom's number is its place in the cell, and a bonded neighbour is any atom within about 1.3 times the sum of the covalent radii, which at a saddle can be a mere contact. Energies count from the surface before the step, with any arriving gas far away. An imaginary wavenumber is from DFT's curvature along a direction that the optimiser's model gave, so its size is a lower limit. Stiff vibrations are the harmonic ones above 1300 cm⁻¹, of the atoms around the reacting bonds alone. A slab's gap and edges are those of the whole thin slab at its k-points, surface states and underside included, so they aren't the material's own. Where a molecule has no bound empty level, its LUMO is a state of its box. The dipole is the whole cell's, and is positive where its positive end is on top.", "in_order": [{"state": "the surface before the step", "is": "a minimum", "bonded_neighbours_Å": {"Sn116": "O104 1.98, O127 2.05, O128 2.05, O134 2.05, O133 2.05", "O139": "Sn126 1.98, Sn121 1.98"}, "bader_charges_e": {"Sn116": 2.53, "O139": -1.22}, "gap_eV": {"r²SCAN+rVV10": 1.44, "HSE06-D3(BJ)": 2.43}, "band_edges_from_the_vacuum_eV": {"r²SCAN+rVV10": {"highest_filled": -7.84, "lowest_empty": -6.4}, "HSE06-D3(BJ)": {"highest_filled": -8.65, "lowest_empty": -6.22}}, "dipole_e_Å": -0.02}, {"state": "the arriving gas", "is": "a molecule of COCl₂", "lengths_Å": {"C145–Cl147": 1.74}, "stiff_vibrations_per_cm": [1856], "bonded_neighbours_Å": {"C145": "O146 1.18, Cl147 1.74, Cl148 1.74", "Cl147": "C145 1.74"}, "bader_charges_e": {"C145": 1.42, "Cl147": -0.14}, "homo_lumo_gap_eV": {"r²SCAN+rVV10": 5.43, "HSE06-D3(BJ)": 6.68}}, {"state": "the path's start", "is": "a minimum", "energy_eV": -1.07, "lengths_Å": {"Cl147–Sn116": 3.84, "C145–O139": 2.89, "C145–Cl147": 1.7}, "stiff_vibrations_per_cm": [1681], "bonded_neighbours_Å": {"Sn116": "O104 1.98, O127 2.04, O133 2.04, O134 2.05, O128 2.05", "O139": "Sn121 2.00, Sn126 2.00", "C145": "O146 1.21, Cl148 1.70, Cl147 1.70", "Cl147": "C145 1.70"}, "bader_charges_e": {"Sn116": 2.53, "O139": -1.24, "C145": 1.36, "Cl147": -0.06, "sum over the atoms from the gas": 0.04}, "gap_eV": {"r²SCAN+rVV10": 1.48, "HSE06-D3(BJ)": 2.48}, "dipole_e_Å": 0.56, "other_bonds_since_the_reactants": "Sn115–O146 formed"}, {"state": "saddle 1", "is": "a saddle", "energy_eV": -0.91, "lengths_Å": {"Cl147–Sn116": 4.48, "C145–O139": 2.03, "C145–Cl147": 1.74}, "angles_deg": {"C145–Cl147–Sn116": 82, "Cl147–C145–O139": 97}, "imaginary_wavenumber_per_cm": 222, "stiff_vibrations_per_cm": [1501], "bonded_neighbours_Å": {"Sn116": "O104 1.98, O133 2.03, O127 2.03, O128 2.05, O134 2.05", "O139": "Sn121 2.05, Sn126 2.05", "C145": "O146 1.24, Cl148 1.73, Cl147 1.74", "Cl147": "C145 1.74"}, "bader_charges_e": {"Sn116": 2.54, "O139": -1.16, "C145": 1.35, "Cl147": -0.1, "sum over the atoms from the gas": -0.12}, "gap_eV": {"r²SCAN+rVV10": 1.48, "HSE06-D3(BJ)": 2.47}, "dipole_e_Å": 0.21, "other_bonds_since_the_reactants": "Sn115–O146 formed"}, {"state": "intermediate 1", "is": "a minimum", "energy_eV": -1.25, "lengths_Å": {"Cl147–Sn116": 4.52, "C145–O139": 1.45, "C145–Cl147": 1.82}, "bonded_neighbours_Å": {"Sn116": "O104 1.98, O133 2.02, O127 2.03, O128 2.04, O134 2.05", "O139": "C145 1.45, Sn121 2.16, Sn126 2.17", "C145": "O146 1.31, O139 1.45, Cl148 1.81, Cl147 1.82", "Cl147": "C145 1.82"}, "bader_charges_e": {"Sn116": 2.54, "O139": -1.18, "C145": 1.47, "Cl147": -0.21, "sum over the atoms from the gas": -0.19}, "gap_eV": {"r²SCAN+rVV10": 0.98, "HSE06-D3(BJ)": 1.81}, "dipole_e_Å": -0.23, "other_bonds_since_the_reactants": "Sn115–O146 formed"}, {"state": "saddle 2", "is": "a saddle", "energy_eV": -1.1, "lengths_Å": {"Cl147–Sn116": 3.29, "C145–O139": 1.4, "C145–Cl147": 2.01}, "angles_deg": {"C145–Cl147–Sn116": 103, "Cl147–C145–O139": 110}, "imaginary_wavenumber_per_cm": 88, "bonded_neighbours_Å": {"Sn116": "O104 2.02, O127 2.03, O133 2.03, O134 2.05, O128 2.07", "O139": "C145 1.40, Sn121 2.14, Sn126 2.30", "C145": "O146 1.29, O139 1.40, Cl148 1.77, Cl147 2.01", "Cl147": "C145 2.01"}, "bader_charges_e": {"Sn116": 2.53, "O139": -1.21, "C145": 1.57, "Cl147": -0.34, "sum over the atoms from the gas": -0.16}, "gap_eV": {"r²SCAN+rVV10": 1.03, "HSE06-D3(BJ)": 1.9}, "dipole_e_Å": -0.16, "other_bonds_since_the_reactants": "Sn115–O146 formed"}, {"state": "the path's end", "is": "a minimum", "energy_eV": -2.94, "lengths_Å": {"Cl147–Sn116": 2.35, "C145–O139": 1.3, "C145–Cl147": 3.69}, "stiff_vibrations_per_cm": [1589], "bonded_neighbours_Å": {"Sn116": "O127 2.08, O134 2.09, O133 2.09, O128 2.09, O104 2.12, Cl147 2.35", "O139": "C145 1.30, Sn126 2.29, Sn121 2.31", "C145": "O146 1.23, O139 1.30, Cl148 1.71", "Cl147": "Sn116 2.35"}, "bader_charges_e": {"Sn116": 2.51, "O139": -1.28, "C145": 1.88, "Cl147": -0.58, "sum over the atoms from the gas": 0.0}, "gap_eV": {"r²SCAN+rVV10": 1.27, "HSE06-D3(BJ)": 2.17}, "dipole_e_Å": 0.07, "other_bonds_since_the_reactants": "Sn115–O146 formed"}]}, "structures": {"about": "Positions in Å of the reacting groups and the atoms that hold them, with the vacuum along +z. The minima and saddles are r²SCAN+rVV10's. The slab is periodic in its plane, so two bonded atoms may be printed a cell apart.", "the path's start": "O104 12.41 4.60 15.32; Sn115 9.79 2.74 17.39; Sn116 12.41 4.58 17.30; Sn121 13.02 0.92 17.68; Sn126 10.39 -0.91 17.70; O127 10.40 4.69 17.60; O128 13.01 6.52 17.62; O133 11.84 2.64 17.50; O134 14.43 4.48 17.60; O139 11.66 0.09 18.88; C145 10.52 2.17 20.52; O146 9.75 2.48 19.64; Cl147 12.06 2.86 20.71; Cl148 10.09 1.04 21.71", "saddle 1": "O104 12.41 4.61 15.32; Sn115 9.81 2.71 17.43; Sn116 12.41 4.59 17.30; Sn121 13.04 0.94 17.66; Sn126 10.37 -0.93 17.65; O127 10.41 4.67 17.63; O128 13.01 6.52 17.63; O133 11.88 2.64 17.42; O134 14.44 4.47 17.57; O139 11.56 0.21 18.87; C145 10.68 1.48 20.18; O146 10.02 2.29 19.52; Cl147 12.13 2.02 20.96; Cl148 9.83 0.26 21.09", "saddle 2": "O104 12.41 4.64 15.36; Sn115 9.81 2.68 17.41; Sn116 12.43 4.54 17.37; Sn121 13.11 0.99 17.57; Sn126 10.33 -0.95 17.58; O127 10.42 4.64 17.64; O128 13.03 6.50 17.69; O133 11.89 2.59 17.21; O134 14.46 4.45 17.58; O139 11.54 0.48 18.93; C145 10.93 1.41 19.79; O146 9.87 2.00 19.36; Cl147 12.21 2.90 20.21; Cl148 10.68 0.63 21.37", "the path's end": "O104 12.41 4.61 15.43; Sn115 9.82 2.69 17.40; Sn116 12.43 4.57 17.54; Sn121 13.12 0.99 17.50; Sn126 10.30 -0.99 17.52; O127 10.35 4.64 17.52; O128 13.05 6.57 17.54; O133 11.86 2.57 17.31; O134 14.51 4.47 17.43; O139 11.50 0.29 18.99; C145 10.95 1.13 19.80; O146 10.20 2.06 19.50; Cl147 12.49 4.48 19.90; Cl148 11.31 0.89 21.46"}, "run_times": ["search for a molecule's low forms with the learned potential OrbMol-v2 (4 atoms): 11 s on 8 vCPUs (AMD EPYC).", "search for the step's paths with the learned potential PET-MAD and D3(BJ) (148 atoms): 1,570 s on 16 vCPUs (Intel Xeon).", "r²SCAN+rVV10 relaxation, with the learned potential PET-MAD choosing the steps, 8 runs (144 to 148 atoms): 58 to 262 s each on 16 vCPUs (AMD EPYC, Intel Xeon).", "r²SCAN+rVV10 single point, with a search for lower electronic states, 13 runs (144 to 148 atoms): 82 to 260 s each on 16 vCPUs (AMD EPYC, Intel Xeon, Intel Xeon 6975P-C).", "r²SCAN+rVV10 relaxation of a molecule in the DFT code, with the learned potential PET-MAD choosing the steps (4 atoms): 28 s on 8 vCPUs (Intel Xeon).", "r²SCAN+rVV10 single point of a molecule in the DFT code, with a search for lower electronic states (4 atoms): 31 s on 8 vCPUs (Intel Xeon).", "r²SCAN+rVV10 search for saddles and their ends in the DFT code, with the learned potential PET-MAD choosing the steps, 2 runs (148 atoms): 496 to 1,664 s each on 16 vCPUs (AMD EPYC, Intel Xeon).", "search for the lowest product with the learned potential PET-MAD and D3(BJ) (148 atoms): 399 s on 16 vCPUs (AMD EPYC).", "rev-vdW-DF2 single point, with a search for lower electronic states, 2 runs (144 to 148 atoms): 45 to 81 s each on 16 vCPUs (AMD EPYC, Intel Xeon 6975P-C).", "RPBE single point, with a search for lower electronic states, 2 runs (144 to 148 atoms): 34 to 38 s each on 16 vCPUs (AMD EPYC).", "HSE06-D3(BJ) single point, with a search for lower electronic states, 2 runs (144 to 148 atoms): 19 to 24 s each on one H100.", "ωB97M-V single point, with a search for lower electronic states (148 atoms): 39 s on one H100.", "rev-vdW-DF2 single point of a molecule in the DFT code, with a search for lower electronic states (4 atoms): 19 s on 8 vCPUs (AMD EPYC).", "RPBE single point of a molecule in the DFT code, with a search for lower electronic states (4 atoms): 8 s on 8 vCPUs (AMD EPYC).", "HSE06-D3(BJ) single point of a molecule in the DFT code, with a search for lower electronic states (4 atoms): 23 s on 8 vCPUs (AMD EPYC).", "rev-vdW-DF2 single points on 5 structures in the DFT code, with a search for lower electronic states (148 atoms): 454 s on 16 vCPUs (Intel Xeon).", "RPBE single points on 5 structures in the DFT code, with a search for lower electronic states (148 atoms): 301 s on 16 vCPUs (Intel Xeon).", "HSE06-D3(BJ) single points on 5 structures in the DFT code, with a search for lower electronic states (148 atoms): 81 s on one H100.", "r²SCAN+rVV10 force constants by finite differences in the DFT code, 6 runs (144 to 148 atoms): 601 to 1,737 s each on 16 vCPUs (AMD EPYC, Intel Xeon, Intel Xeon 6975P-C).", "r²SCAN+rVV10 force constants by finite differences in the DFT code (4 atoms): 76 s on 8 vCPUs (AMD EPYC)."]}